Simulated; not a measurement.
{"formula": "Ce2MnO2Te2", "space_group": "C2/m", "property": "orbital make-up of the electronic states", "method": {"name": "r²SCAN, with Löwdin's projections of the states", "program": "our DFT code", "known_error": "In our tests on 61 crystals, our DFT code and VASP agreed within 0.05 eV on a centre and 1 point on a share nine times in ten, but another choice of orbitals often changes a share by 10 to 60% of itself, and typically moves a centre by 0.1 eV, or by 0.3 for an early metal's d and 0.7 for a metal's p."}, "notes": ["Our DFT code projects the states on free atoms' orbitals, made orthogonal by Löwdin's method, and our own script averages over energy, so counts and shares are approximate.", "A shell's centre is the mean energy of the middle 80% of its filled states, over all its element's atoms, and its marks are the means around their 10% and 90% points. Its count includes its share of the bonds, so a formally empty shell has one too.", "What a shell has below the lowest energy that is counted, as in the 2s bands of N, O and F, is left out, so its count can be short.", "Energies are from the valence-band top, and states are counted down to −12 eV, or −17 for Te 5s. A shell may have gaps between its marks, so its centre is a mean and needn't be a level. Weight in a distant band can pull a mark far out, and the centre too.", "The shares of the highest filled and the lowest empty state are means over any states that are degenerate with them. Those within 0.3 eV can differ, since a flatter band nearby can outweigh that state.", "The rest of the states lies in shells that aren't named, such as most elements' outer s, or in no orbital, as between the atoms. Most metals' empty p shells aren't projected on, so their neighbours' counts and shares take in part of that weight.", "The d shell of Ce is wide enough to take in part of the neighbours' states, so its weight in the filled states can be too high.", "These states are calculated without spin–orbit coupling, which would split Ce 4f and Te 5p.", "The remaining notes are on the crystal's structure and ground state.", "r²SCAN leaves the 4f electron of trivalent Ce at the Fermi level, which can make an insulator a metal. A partly filled 4f shell has several states in r²SCAN, and a calculation can end in one that is up to 0.1 eV per atom above the lowest.", "Beside the open 4f shell of trivalent Ce, Eu or Yb, the gap in r²SCAN usually opens at the 4f levels, and was 4 to 8 times too narrow in our tests on five oxides.", "r²SCAN can choose the wrong magnetic order, or give one to a crystal that really has none."], "values": {"filled_shells": {"Ce 5d": {"electrons_per_atom": 1.5, "centre_eV": -4.36, "lower_mark_eV": -8.4, "upper_mark_eV": -1.8}, "Ce 4f": {"electrons_per_atom": 1.2, "centre_eV": -0.38, "lower_mark_eV": -3.5, "upper_mark_eV": 0.0}, "Mn 3d": {"electrons_per_atom": 5.3, "centre_eV": -3.63, "lower_mark_eV": -5.4, "upper_mark_eV": -1.7}, "O 2p": {"electrons_per_atom": 4.8, "centre_eV": -4.93, "lower_mark_eV": -5.9, "upper_mark_eV": -3.1}, "Te 5s": {"electrons_per_atom": 1.7, "centre_eV": -11.32, "lower_mark_eV": -11.7, "upper_mark_eV": -10.0}, "Te 5p": {"electrons_per_atom": 4.7, "centre_eV": -2.81, "lower_mark_eV": -4.7, "upper_mark_eV": -1.4}}, "shares_within_0.3_eV_of_the_valence_band_top_percent": {"Ce 4f": 95, "Te 5p": 2, "Ce 5d": 1, "Mn 3d": 1, "O 2p": 1}, "shares_within_0.3_eV_of_the_conduction_band_bottom_percent": {"Ce 4f": 86, "Ce 5d": 7, "Mn 3d": 3, "Te 5p": 1, "the rest": 2}, "shares_of_the_highest_filled_state_percent": {"Ce 4f": 95, "Te 5p": 4, "O 2p": 1}, "shares_of_the_lowest_empty_state_percent": {"Ce 4f": 49, "Ce 5d": 27, "Mn 3d": 16, "O 2p": 1, "the rest": 7}}, "structure": {"cell": {"a": 11.856, "b": 4.071, "c": 7.671, "beta": 122.54}, "sites": [["Ce", "4i", 0.1944, 0, 0.7673], ["Mn", "2a", 0, 0, 0], ["O", "4i", 0.1961, 0, 0.0748], ["Te", "4i", 0.4366, 0, 0.6757]], "relaxed_in": "r²SCAN", "starting_structure": "a calculated one from the Alexandria database"}, "ground_state": {"method": "r²SCAN", "program": "our DFT code", "energy_above_hull_meV_per_atom": 44, "magnetic_order": "antiferromagnetic"}, "run_times": {"this_property": ["Our DFT code, r²SCAN single point with density of states (14 atoms, 100 k-points, 720-point k-mesh for the density of states, spin-polarised): 2.6 min on 16 vCPUs (Intel Xeon)."]}}